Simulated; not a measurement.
{"title": "Selective deposition: Ru(tmm)(CO)₃ [tricarbonyl(trimethylenemethane)ruthenium] on a layer of the inhibitor Si(nBu)(OH)₃ [butyltrihydroxysilane] on amorphous Si₃N₄ with 4.3 NH₂ and 4.3 NH per nm²", "layer": {"each_molecule_binds_by": "Si(nBu)(OH)₃ + NH₂* → SiC₄H₁₁O₃* + NH₃", "molecules_in_the_full_cell": 4, "molecules_per_nm2": 3.4, "note": "The layer is taken as given here, whether or not it would form and last at a process's temperature."}, "notation": "A star marks what is bound to the surface, and an inhibitor's group is written as its formula in square brackets.", "series": [{"series": "Selective deposition: Ru(tmm)(CO)₃ [tricarbonyl(trimethylenemethane)ruthenium] on a layer of Si(nBu)(OH)₃ [butyltrihydroxysilane] on each surface", "what_changes": "the surface"}, {"series": "Selective deposition: each precursor on a layer of Si(nBu)(OH)₃ [butyltrihydroxysilane] on amorphous Si₃N₄ with 4.3 NH₂ and 4.3 NH per nm²", "what_changes": "the precursor"}, {"series": "Selective deposition: Ru(tmm)(CO)₃ [tricarbonyl(trimethylenemethane)ruthenium] on a layer of each inhibitor on amorphous Si₃N₄ with 4.3 NH₂ and 4.3 NH per nm²", "what_changes": "the inhibitor"}], "method": {"slab": "The slab was cut from a glass that learned NEP potentials quenched from the melt, and that r²SCAN+rVV10 relaxed to zero stress. Its lower part is held, and the cut bonds there are capped with H. The learned PET-MAD-S 1.6 annealed both the glass and the slab's top, and r²SCAN+rVV10 then chose among several forms. Learned potentials proposed the layer's packing. For this record DFT relaxed all but the 39 held atoms of the slab's 169 (Si₃₅C₁₆H₆₄N₄₂O₁₂), in a periodic cell of 10.73 by 10.87 Å at 87° (1.16 nm²) that is 32.5 Å high. Those atoms and that height are the full layer's.", "dft": "Plane-wave PAW DFT, with a cutoff of 540 eV (around which the plane waves fade out), the Γ point alone, Gaussian smearing of 0.01 eV and a dipole correction. Each gas is one molecule in a box, at the same cutoff. Structures were converged on r²SCAN+rVV10's own forces, to 0.05 eV/Å, or at worst 0.1, unless a doubt says otherwise, by our optimiser, in which a learned potential only chooses the next point. Each energy is then a single point with a search for lower electronic states, magnetic ones included. The values in HSE06-D3(BJ), optB88-vdW, rev-vdW-DF2 and ωB97M-V are such single points on r²SCAN+rVV10's structures, and not those methods' own minima or saddles.", "search": "The structures were proposed by the potential PET-MAD (PET-MAD-S 1.6, learned from r²SCAN without spin), with D3(BJ) added. For binding, the whole precursor was dropped on the layer from up to 32 starts, and the lowest were briefly annealed with the layer. A reaction's own start counts as bound too, unless the potential's way in to it has a hump that would hinder it. A lower start behind such a hump is noted, or listed as a reaction if it binds by over 1.8 eV. Each search's energies count from the lowest, in DFT, of a few forms of the layer alone, among them any lower one that it had itself made. These reactions were searched, unless a note says otherwise: the sort that is fastest on the clean face and up to two others, at the roomiest places that the layer leaves, and the likeliest of a few sorts of attack on the inhibitor. For each, the precursor was lowered into the layer from up to 32 starts, held with its bonds half made, and annealed. The lowest structures were climbed to saddles, or scanned along those bonds. Where the top was low, the precursor was also drawn back out by stages, to look for a higher point on its way in. DFT then converged the best path's top and its products, but didn't follow the path between them. A saddle has a negative curvature in DFT along the reacting bonds, and may have soft unstable motions besides. Where none was reached, the top is a structure that springs held, without the springs' energy, which can lie above or below the true saddle. Where the way in has a top too, the values are for the one whose free energy at 500 K is estimated to be higher, and each rate takes whichever is higher by its own method and temperature. A second learned potential also annealed some of the best structures, and its structure is used where DFT found that clearly lower. A lower pose or path, or another reaction altogether, may exist.", "states": "All of these are r²SCAN+rVV10's, unless a key names another method. An atom's number is its place in the cell, and a bonded neighbour is any atom within about 1.3 times the sum of the covalent radii, which at a saddle can be a mere contact. Energies count from the surface before the step, with any arriving gas far away. A slab's gap and edges are those of the whole thin slab at its k-points, surface states and underside included, so they aren't the material's own. The dipole is the whole cell's, and is positive where its positive end is on top. The room above a site is the mean distance to the inhibitors' nearest heavy atom from points 1.5, 3 and 4.5 Å above it, each counted up to 6 Å. Positions are those of the precursor and the atoms that hold it, with the vacuum along +z.", "rates": "Rates are by transition-state theory, from each named method's energies on r²SCAN+rVV10's structures, with a value for each temperature. The spread is the range of the methods' logarithms. rev-vdW-DF2 and optB88-vdW are close kin, so their agreement shows little. Gases are ideal, with their translation, rigid rotation, symmetry number and spin. Estimated vibrations come from a rule of ours, which turns a gas's rigid motions into soft vibrations and is fitted to calculated ones, so their prefactors are only typical ones. On 919 calculated states, most of them outside that fit, it misses the free energy's thermal part by 12% on average (about 13-fold in a rate at 280 °C), and by far more with bulky ligands, so it's shifted to match a like calculated state where there is one. For a bulky precursor that is bonded or reacting on an insulator's layer, that shift instead comes from fits of ours to how tightly its structure is held, made on about 4,000 calculated states. With each face left out in turn, they miss those states' thermal part by 5% on average (about threefold in a rate at 250 °C). They're less sure in the most crowded states, and at a top that is no saddle. Every site is taken to cover 0.2 nm², to match the calculated one, to ignore its neighbours and to trap each molecule that strikes it while it's empty. Desorption follows from that by detailed balance. “At once” marks a constant over kT/h, about 10¹³ s⁻¹, where this theory fails and no spread is given. A reaction's rate is how fast an unreacted site is converted for good, if that were its only reaction. A product can fall back until its by-product leaves, or until a further step uses it up, which is assumed to take a second. Only the time that a site spends unreacted is counted, so a rate can exceed that step's. The rate includes the wait for a molecule, so it can't exceed the collisions, and methods that all reach that limit may still differ on the barrier. Tunnelling, other conformers and a weakly bound molecule's free gliding are left out, so the spread isn't the whole error. These are single steps on an ideal face, and not rates of growth."}, "known_errors": ["This method's transition states missed our check against measurements: r²SCAN+rVV10 put 18 of 19, mostly of small molecules on silicon and metals, lower against the gas than experiments do, and was off by 0.38 eV on average (76% of their mean size, or 3.7 decades in a rate at 250 °C), and rev-vdW-DF2 by 0.30 eV (59%). A second check judged r²SCAN+rVV10's mean errors by pass marks that we fixed beforehand. Its measurements are mostly of small molecules, and its desorptions mostly of weakly bound ones, near 200 K. The 55 free-energy barriers to desorption from metals were 22% off, mostly too high, which passes, but is no better than guessing one value for all (rev-vdW-DF2 was 30% off, mostly too low, and misses). Without Au and Ag r²SCAN+rVV10's error is 32%, which would miss. The 31 on bare oxides and graphite were 18% off, which passes (rev-vdW-DF2 was 29% off, and misses). The 20 prefactors of desorption were 1.5 decades off, mostly too high, which only just passes, but is no better than guessing one value for all. The 16 free-energy barriers to a first reaction on metals were 26% off, mostly too low, which misses (rev-vdW-DF2 was 26% off, mostly too low, and misses). The 14 free-energy barriers to a layer's decomposition on metals were 51% off, mostly too high, which misses, and is no better than guessing one value for all (rev-vdW-DF2 was 50% off, and misses). The worst was four times too high, in a perfect layer that left its fragments no free site, and 3 more layers gave no value. The 10 chances that a precursor reacts at a collision were 4.2 decades off, too high in 8, which misses, and is no better than guessing one value for all (rev-vdW-DF2 was 4.0 decades off, too high in 8, and misses). About half of those references are our estimates from the dose that saturates a face, whereas the calculation is for its best site. The 12 chances that H₂ or CH₄ reacts at a collision with a metal were 1.6 decades off, too high in 12, which passes (rev-vdW-DF2 was 1.0 decades off, too high in 10, and passes). The 43 full layers' densities were 27% off, which misses. On metals the outcome was right for 42 of 43 molecules that react on heating, and 18 of 27 that leave whole, which misses. Another 5 of its slowest cases hadn't ended. No rate was checked for a precursor of Mo, Ru or Hf, on a native oxide, or for any precursor on a layer.", "The layer is one packing in a small periodic cell, on an ideal slab, and a missing molecule repeats in every cell. A real layer has a range of gaps, and boundaries and dirt, and can spread aside to make room. A co-reactant can also change it, as by hydrolysing a silane's remaining ligands. So these numbers don't say whether a real film grows. No barrier in a layer has been checked against a measurement.", "Forty cases on layers were searched again, from another seed and with twice the effort. In r²SCAN+rVV10, 76 bound states moved by 0.06 eV on average (5% of the binding), and three were lower by 0.2 to 0.9 eV. 126 reactions' tops moved by 0.15 eV (13% of their mean distance from the gas's level): 12 were lower by 0.2 to 1.3 eV, and 14 higher by 0.2 to 1.0. So the fastest rate at 250 °C moved over a hundredfold on 17 of 75 faces. Both searches share their potentials and their rules for sites, and can miss the same path.", "Outside the rates, energies are electronic ones, extrapolated to no smearing, with no zero-point, thermal or entropy terms and no spin–orbit coupling. They hold for this slab and coverage, and the slab's size wasn't varied for this case.", "These are calculated steps on ideal slabs, and no forecast of whether or where a film grows, even where the methods agree. A rule that we built on such steps called 22 of 50 published cases of selective deposition rightly (44%), where always saying “no selectivity” gets 25.", "The Si₃N₄ slab isn't in its lowest form. The values here count from the slab as it was prepared, unless they say otherwise."], "doubts": ["This is one patch of 1.2 nm² of one glass, whose sites differ from each other and from other patches'. Its top has tetrahedra that share an edge, which may be unusually reactive."], "on_the_full_layer": {"the_layer_alone": {"room_above_the_roomiest_site_Å": 2.4, "gap_eV": {"r²SCAN+rVV10": 4.13, "HSE06-D3(BJ)": 5.06}, "band_edges_from_the_vacuum_eV": {"r²SCAN+rVV10": {"highest_filled": -5.87, "lowest_empty": -1.74}, "HSE06-D3(BJ)": {"highest_filled": -6.52, "lowest_empty": -1.46}}, "dipole_e_Å": -0.4}, "binding": {"value": {"quantity": "adsorption energy of the whole precursor, which is negative where it binds", "eV": {"r²SCAN+rVV10": -0.55, "HSE06-D3(BJ)": -0.53, "optB88-vdW": -0.72, "rev-vdW-DF2": -0.47, "ωB97M-V": -0.62}, "agreement": "The slab's 5 methods with dispersion agree on the sign, and span 0.25 eV, or 45% of r²SCAN+rVV10's value."}, "held_by": "no bond or hydrogen bond, going by distances", "shortest_distances_Å": {"its O to an inhibitor's H": 2.48}, "height_of_its_Ru_above_the_undisturbed_layer's_highest_heavy_atom_Å": 1.6, "bader_charge_of_the_bound_molecule_e": 0.0}, "reactions": [{"sort": "loss of its CO to the gas", "equation": "Ru(tmm)(CO)₃ → Ru(tmm)(CO)₂* + CO"}, {"sort": "addition of the face's N–H to its tmm ligand and its Ru", "equation": "N–H* + Ru(tmm)(CO)₃ → N–Ru(CO)₃(tmm·H)*"}, {"sort": "an attack at a lone pair of the inhibitor's O", "equation": "[C₄H₁₁O₃Si]* + Ru(tmm)(CO)₃ → [C₄H₁₁O₃Si]Ru(tmm)(CO)₂* + CO", "outcome": "DFT converged a saddle, which in the learned potential leads from the whole precursor to the products. On the way in between the inhibitors, the potential found no hump that lay above both its own top of the reaction and a level 1.1 eV under the gas.", "values": [{"quantity": "energy of the saddle, from the layer and the gas apart", "eV": {"r²SCAN+rVV10": 1.55, "HSE06-D3(BJ)": 1.73, "optB88-vdW": 1.24, "rev-vdW-DF2": 1.69, "ωB97M-V": 1.41}, "agreement": "The slab's 5 methods with dispersion agree on the sign, and span 0.49 eV, or 32% of r²SCAN+rVV10's value."}, {"quantity": "barrier, from the bound precursor to the saddle", "eV": {"r²SCAN+rVV10": 2.09, "HSE06-D3(BJ)": 2.26, "optB88-vdW": 1.97, "rev-vdW-DF2": 2.15, "ωB97M-V": 2.03}, "agreement": "The slab's 5 methods with dispersion span 0.29 eV, or 14% of r²SCAN+rVV10's value."}, {"quantity": "reaction energy with all the products on the surface, from the layer and the gas apart", "eV": {"r²SCAN+rVV10": 1.24, "HSE06-D3(BJ)": 1.34, "optB88-vdW": 0.99, "rev-vdW-DF2": 1.44, "ωB97M-V": 0.89}, "agreement": "The slab's 5 methods with dispersion agree on the sign, and span 0.55 eV, or 44% of r²SCAN+rVV10's value."}, {"quantity": "reaction energy with its last product in the gas, from the layer and the gas apart", "eV": {"r²SCAN+rVV10": 1.35, "HSE06-D3(BJ)": 1.41, "optB88-vdW": 1.15, "rev-vdW-DF2": 1.52, "ωB97M-V": 0.94}, "agreement": "The slab's 5 methods with dispersion agree on the sign, and span 0.58 eV, or 43% of r²SCAN+rVV10's value."}], "states": [{"state": "the reaction's top", "energy_eV": 1.55, "lengths_Å": {"Ru170–O149": 2.69, "Ru170–C181": 2.59}, "height_of_its_Ru_above_the_undisturbed_layer's_highest_heavy_atom_Å": -1.3, "bonded_neighbours_Å": {"O149": "H150 0.97, Si132 1.64", "Ru170": "C185 1.88, C183 1.88, C172 2.08, C174 2.13, C173 2.26, C171 2.32", "C181": "O182 1.14"}, "bader_charges_e": {"O149": -1.46, "Ru170": 0.87, "C181": 1.06}, "gap_eV": {"r²SCAN+rVV10": 2.84, "HSE06-D3(BJ)": 3.74}, "dipole_e_Å": -0.22}, {"state": "the products on the surface", "energy_eV": 1.24, "lengths_Å": {"Ru170–O149": 2.35, "Ru170–C181": 3.58}, "height_of_its_Ru_above_the_undisturbed_layer's_highest_heavy_atom_Å": -1.3, "bonded_neighbours_Å": {"O149": "H150 0.98, Si132 1.66, Ru170 2.35", "Ru170": "C183 1.87, C185 1.88, C172 2.07, C174 2.15, C173 2.27, C171 2.27, O149 2.35", "C181": "O182 1.13"}, "bader_charges_e": {"O149": -1.45, "Ru170": 0.89, "C181": 1.19}, "gap_eV": {"r²SCAN+rVV10": 3.14, "HSE06-D3(BJ)": 4.21}, "dipole_e_Å": -0.45}, {"state": "the surface without what leaves", "energy_eV": 1.35, "lengths_Å": {"Ru170–O149": 2.35}, "height_of_its_Ru_above_the_undisturbed_layer's_highest_heavy_atom_Å": -1.5, "bonded_neighbours_Å": {"O149": "H150 0.96, Si132 1.67, Ru170 2.35", "Ru170": "C183 1.87, C185 1.88, C172 2.07, C174 2.14, C173 2.26, C171 2.27, O149 2.35"}, "bader_charges_e": {"O149": -1.43, "Ru170": 0.89}, "gap_eV": {"r²SCAN+rVV10": 3.59, "HSE06-D3(BJ)": 4.53}, "dipole_e_Å": -0.42}], "positions_Å": {"the reaction's top": "Si132 7.06 8.48 15.46; O149 7.38 7.40 16.66; H150 7.84 6.57 16.44; Ru170 9.14 7.56 18.68; C171 9.59 5.52 19.69; C172 9.03 6.55 20.49; C173 7.67 6.90 20.27; C174 9.90 7.69 20.67; H175 10.65 5.31 19.78; H176 8.96 4.70 19.37; H177 7.24 7.73 20.81; H178 6.98 6.14 19.93; H179 9.54 8.55 21.22; H180 10.97 7.51 20.74; C181 9.45 5.65 16.96; O182 10.30 4.94 16.69; C183 10.77 8.16 17.95; O184 11.77 8.69 17.73; C185 8.57 9.36 18.71; O186 8.36 10.47 18.93"}}], "not_searched": ["The clean face's reaction Ru(tmm)(CO)₃ → RuC₇H₆O₃(NH₂)*, with what it took from the face in brackets wasn't searched here."], "rates": {"celsius": [150, 250, 350], "gas_pressure_Pa": 10, "log10_collisions_with_a_site_per_second": [4.2, 4.2, 4.1], "the_whole_molecule": {"vibrations": "estimated", "entropy_of_adsorption_J_per_mol_K_at_250_C_and_1_bar": -184, "desorption": {"log10_rate_constant_per_second": {"r²SCAN+rVV10": [12.4, "at once", "at once"], "rev-vdW-DF2": ["at once", "at once", "at once"], "optB88-vdW": [10.2, 11.7, 12.6], "HSE06-D3(BJ)": [12.5, "at once", "at once"], "ωB97M-V": [11.5, 12.7, "at once"]}}, "log10_share_of_sites_taken_if_it_did_not_react": {"r²SCAN+rVV10": [-8.2, -9.2, -9.9], "rev-vdW-DF2": [-9.1, -10.0, -10.5], "optB88-vdW": [-6.0, -7.5, -8.5], "HSE06-D3(BJ)": [-8.3, -9.3, -10.0], "ωB97M-V": [-7.3, -8.5, -9.3], "spread": [3.1, 2.5, 2.0]}}, "reactions": [{"equation": "Ru(tmm)(CO)₃ → Ru(tmm)(CO)₂* + CO"}, {"equation": "N–H* + Ru(tmm)(CO)₃ → N–Ru(CO)₃(tmm·H)*"}, {"equation": "[C₄H₁₁O₃Si]* + Ru(tmm)(CO)₃ → [C₄H₁₁O₃Si]Ru(tmm)(CO)₂* + CO, where the inhibitor's group is in square brackets", "vibrations": "estimated", "over_its_transition_state_from_the_bound_molecule": {"log10_prefactor_per_second_at_250_C": 12.2, "arrhenius_activation_energy_eV_at_250_C": {"r²SCAN+rVV10": 2.07, "rev-vdW-DF2": 2.13, "optB88-vdW": 1.94, "HSE06-D3(BJ)": 2.24, "ωB97M-V": 2.0}, "log10_rate_constant_per_second": {"r²SCAN+rVV10": [-12.5, -7.8, -4.6], "rev-vdW-DF2": [-13.2, -8.3, -5.0], "optB88-vdW": [-11.0, -6.6, -3.5], "HSE06-D3(BJ)": [-14.5, -9.4, -5.9], "ωB97M-V": [-11.7, -7.1, -4.0], "spread": [3.5, 2.8, 2.4]}}, "log10_reverse_rate_constant_per_second": {"r²SCAN+rVV10": [9.0, 9.7, 10.1], "rev-vdW-DF2": [9.7, 10.2, 10.6], "optB88-vdW": [9.6, 10.1, 10.5], "HSE06-D3(BJ)": [8.1, 8.9, 9.5], "ωB97M-V": [6.5, 7.7, 8.5], "spread": [3.2, 2.5, 2.1]}, "desorption_of_its_by_product": "at once", "log10_chance_that_a_colliding_molecule_reacts_before_it_leaves": {"r²SCAN+rVV10": [-24.8, -21.1, -18.6], "rev-vdW-DF2": [-26.5, -22.5, -19.7], "optB88-vdW": [-21.2, -18.2, -16.1], "HSE06-D3(BJ)": [-27.0, -22.9, -20.1], "ωB97M-V": [-23.2, -19.8, -17.5], "spread": [5.8, 4.7, 4.0]}, "log10_rate_per_site_per_second_if_it_were_the_only_reaction": {"r²SCAN+rVV10": [-20.6, -17.0, -14.5], "rev-vdW-DF2": [-22.3, -18.3, -15.6], "optB88-vdW": [-17.0, -14.1, -12.0], "HSE06-D3(BJ)": [-22.8, -18.7, -15.9], "ωB97M-V": [-19.0, -15.6, -13.3], "spread": [5.8, 4.6, 3.9]}}]}}, "on_the_layer_with_one_molecule_missing": {"the_layer_alone": {"room_above_the_roomiest_site_Å": 3.6, "gap_eV": {"r²SCAN+rVV10": 4.17, "HSE06-D3(BJ)": 5.08}, "band_edges_from_the_vacuum_eV": {"r²SCAN+rVV10": {"highest_filled": -5.74, "lowest_empty": -1.58}, "HSE06-D3(BJ)": {"highest_filled": -6.39, "lowest_empty": -1.31}}, "dipole_e_Å": -0.31}, "binding": {"value": {"quantity": "adsorption energy of the whole precursor, which is negative where it binds", "eV": {"r²SCAN+rVV10": -0.73, "HSE06-D3(BJ)": -0.7, "optB88-vdW": -0.95, "rev-vdW-DF2": -0.64, "ωB97M-V": -0.8}, "agreement": "The slab's 5 methods with dispersion agree on the sign, and span 0.31 eV, or 42% of r²SCAN+rVV10's value."}, "held_by": "no bond or hydrogen bond, going by distances", "shortest_distances_Å": {"its O to the face's H": 2.37}, "height_of_its_Ru_above_the_undisturbed_layer's_highest_heavy_atom_Å": -1.9, "bader_charge_of_the_bound_molecule_e": -0.03, "notes_on_the_results": {"doubts": ["The search met a form of the layer that lies 0.21 eV below the one that it was given, and its energies count from that."]}}, "reactions": [{"sort": "loss of its CO to the gas", "equation": "Ru(tmm)(CO)₃ → Ru(tmm)(CO)₂* + CO", "outcome": "DFT converged a saddle, which in the learned potential leads from the whole precursor to the products. On the way in between the inhibitors, the potential found no hump that lay above both its own top of the reaction and a level 1.1 eV under the gas.", "doubts": ["Its by-product was started where a simple model of dispersion holds it well, so it may bind more strongly elsewhere on the surface."], "values": [{"quantity": "energy of the saddle, from the layer and the gas apart", "eV": {"r²SCAN+rVV10": 1.48, "HSE06-D3(BJ)": 1.61, "optB88-vdW": 1.23, "rev-vdW-DF2": 1.64, "ωB97M-V": 1.2}, "agreement": "The slab's 5 methods with dispersion agree on the sign, and span 0.44 eV, or 30% of r²SCAN+rVV10's value."}, {"quantity": "barrier, from the bound precursor to the saddle", "eV": {"r²SCAN+rVV10": 2.21, "HSE06-D3(BJ)": 2.31, "optB88-vdW": 2.18, "rev-vdW-DF2": 2.28, "ωB97M-V": 2.0}, "agreement": "The slab's 5 methods with dispersion span 0.31 eV, or 14% of r²SCAN+rVV10's value."}, {"quantity": "that top less the same reaction's on the clean face, each from its own reactants apart, in its own cell and at its own best site, which needn't be the same one", "eV": {"r²SCAN+rVV10": 0.56, "HSE06-D3(BJ)": 0.76, "optB88-vdW": 0.52, "rev-vdW-DF2": 0.66, "ωB97M-V": 0.35}, "agreement": "The slab's 5 methods with dispersion agree on the sign, and span 0.41 eV, or 73% of r²SCAN+rVV10's value."}, {"quantity": "reaction energy with all the products on the surface, from the layer and the gas apart", "eV": {"r²SCAN+rVV10": 0.92, "HSE06-D3(BJ)": 0.96, "optB88-vdW": 0.67, "rev-vdW-DF2": 1.05, "ωB97M-V": 0.5}, "agreement": "The slab's 5 methods with dispersion agree on the sign, and span 0.55 eV, or 60% of r²SCAN+rVV10's value."}, {"quantity": "reaction energy with its last product in the gas, from the layer and the gas apart", "eV": {"r²SCAN+rVV10": 1.1, "HSE06-D3(BJ)": 1.13, "optB88-vdW": 0.9, "rev-vdW-DF2": 1.21, "ωB97M-V": 0.7}, "agreement": "The slab's 5 methods with dispersion agree on the sign, and span 0.51 eV, or 46% of r²SCAN+rVV10's value."}], "states": [{"state": "the reaction's top", "energy_eV": 1.48, "lengths_Å": {"Ru154–N94": 2.93, "Ru154–C165": 2.81}, "height_of_its_Ru_above_the_undisturbed_layer's_highest_heavy_atom_Å": -3.1, "bonded_neighbours_Å": {"N94": "H96 1.01, H95 1.01, Si62 1.73", "Ru154": "C169 1.87, C167 1.89, C156 2.07, C158 2.14, C157 2.22, C155 2.31", "C165": "O166 1.13"}, "bader_charges_e": {"N94": -1.58, "Ru154": 0.85, "C165": 1.14}, "gap_eV": {"r²SCAN+rVV10": 2.92, "HSE06-D3(BJ)": 3.82}, "dipole_e_Å": -0.38}, {"state": "the products on the surface", "energy_eV": 0.92, "lengths_Å": {"Ru154–N94": 2.38, "Ru154–C165": 3.98}, "height_of_its_Ru_above_the_undisturbed_layer's_highest_heavy_atom_Å": -3.6, "bonded_neighbours_Å": {"N94": "H96 1.02, H95 1.02, Si62 1.77, Ru154 2.38", "Ru154": "C169 1.86, C167 1.89, C156 2.06, C158 2.17, C157 2.24, C155 2.26, N94 2.38", "C165": "O166 1.13"}, "bader_charges_e": {"N94": -1.55, "Ru154": 0.87, "C165": 1.21}, "gap_eV": {"r²SCAN+rVV10": 3.64, "HSE06-D3(BJ)": 4.52}, "dipole_e_Å": -0.55}, {"state": "the surface without what leaves", "energy_eV": 1.1, "lengths_Å": {"Ru154–N94": 2.38}, "height_of_its_Ru_above_the_undisturbed_layer's_highest_heavy_atom_Å": -3.7, "bonded_neighbours_Å": {"N94": "H96 1.02, H95 1.02, Si62 1.77, Ru154 2.38", "Ru154": "C169 1.86, C167 1.89, C156 2.06, C158 2.17, C157 2.24, C155 2.26, N94 2.38"}, "bader_charges_e": {"N94": -1.55, "Ru154": 0.87}, "gap_eV": {"r²SCAN+rVV10": 3.63, "HSE06-D3(BJ)": 4.51}, "dipole_e_Å": -0.54}], "notes_on_the_results": {"doubts": ["The search met a form of the layer that lies 0.21 eV below the one that it was given, and its energies count from that."]}}, {"sort": "addition of the face's N–H to its tmm ligand and its Ru", "equation": "N–H* + Ru(tmm)(CO)₃ → N–Ru(CO)₃(tmm·H)*", "outcome": "DFT converged a saddle, which in the learned potential leads from the whole precursor to the products. On the way in between the inhibitors, the potential found no hump that lay above both its own top of the reaction and a level 1.1 eV under the gas.", "values": [{"quantity": "energy of the saddle, from the layer and the gas apart", "eV": {"r²SCAN+rVV10": 1.24, "HSE06-D3(BJ)": 1.41, "optB88-vdW": 1.13, "rev-vdW-DF2": 1.48, "ωB97M-V": 1.33}, "agreement": "The slab's 5 methods with dispersion agree on the sign, and span 0.35 eV, or 28% of r²SCAN+rVV10's value."}, {"quantity": "barrier, from the bound precursor to the saddle", "eV": {"r²SCAN+rVV10": 1.97, "HSE06-D3(BJ)": 2.11, "optB88-vdW": 2.08, "rev-vdW-DF2": 2.11, "ωB97M-V": 2.13}, "agreement": "The slab's 5 methods with dispersion span 0.16 eV, or 8% of r²SCAN+rVV10's value."}, {"quantity": "that top less the same reaction's on the clean face, each from its own reactants apart, in its own cell and at its own best site, which needn't be the same one", "eV": {"r²SCAN+rVV10": 0.87, "HSE06-D3(BJ)": 1.06, "optB88-vdW": 1.0, "rev-vdW-DF2": 1.09, "ωB97M-V": 0.78}, "agreement": "The slab's 5 methods with dispersion agree on the sign, and span 0.31 eV, or 36% of r²SCAN+rVV10's value."}, {"quantity": "reaction energy with all the products on the surface, from the layer and the gas apart", "eV": {"r²SCAN+rVV10": 0.63, "HSE06-D3(BJ)": 0.72, "optB88-vdW": 0.5, "rev-vdW-DF2": 0.88, "ωB97M-V": 0.47}, "agreement": "The slab's 5 methods with dispersion agree on the sign, and span 0.41 eV, or 65% of r²SCAN+rVV10's value."}], "states": [{"state": "the reaction's top", "energy_eV": 1.24, "lengths_Å": {"H95–C155": 1.33, "Ru154–N94": 2.29, "N94–H95": 1.35, "Ru154–C155": 3.26}, "height_of_its_Ru_above_the_undisturbed_layer's_highest_heavy_atom_Å": -3.6, "bonded_neighbours_Å": {"N94": "H96 1.02, H95 1.35, Si62 1.74, Ru154 2.29", "H95": "C155 1.33, N94 1.35", "Ru154": "C169 1.86, C167 1.90, C165 1.93, C158 2.22, C157 2.26, C156 2.38, N94 2.29", "C155": "H159 1.08, H160 1.08, H95 1.33, C156 1.42"}, "bader_charges_e": {"N94": -1.61, "H95": 0.35, "Ru154": 1.0, "C155": -0.22}, "gap_eV": {"r²SCAN+rVV10": 2.76, "HSE06-D3(BJ)": 3.6}, "dipole_e_Å": -0.23}, {"state": "the products on the surface", "energy_eV": 0.63, "lengths_Å": {"H95–C155": 1.08, "Ru154–N94": 2.2, "N94–H95": 2.67, "Ru154–C155": 3.25}, "height_of_its_Ru_above_the_undisturbed_layer's_highest_heavy_atom_Å": -3.6, "bonded_neighbours_Å": {"N94": "H96 1.02, Si62 1.69, Ru154 2.20", "H95": "C155 1.08", "Ru154": "C169 1.88, C167 1.91, C165 1.92, C156 2.26, C157 2.26, C158 2.28, N94 2.20", "C155": "H95 1.08, H160 1.09, H159 1.09, C156 1.48"}, "bader_charges_e": {"N94": -1.69, "H95": 0.03, "Ru154": 1.05, "C155": 0.04}, "gap_eV": {"r²SCAN+rVV10": 2.75, "HSE06-D3(BJ)": 3.81}, "dipole_e_Å": -0.06}], "notes_on_the_results": {"doubts": ["The search met a form of the layer that lies 0.21 eV below the one that it was given, and its energies count from that."]}}, {"sort": "an attack at a lone pair of the inhibitor's O", "equation": "[C₄H₁₁O₃Si]* + Ru(tmm)(CO)₃ → [C₄H₁₁O₃Si]Ru(tmm)(CO)₂* + CO", "outcome": "DFT converged a saddle, which in the learned potential leads from the whole precursor to the products. On the way in between the inhibitors, the potential found no hump that lay above both its own top of the reaction and a level 1.1 eV under the gas.", "doubts": ["Its by-product was started where a simple model of dispersion holds it well, so it may bind more strongly elsewhere on the surface."], "values": [{"quantity": "energy of the saddle, from the layer and the gas apart", "eV": {"r²SCAN+rVV10": 1.15, "HSE06-D3(BJ)": 1.25, "optB88-vdW": 0.85, "rev-vdW-DF2": 1.23, "ωB97M-V": 0.99}, "agreement": "The slab's 5 methods with dispersion agree on the sign, and span 0.40 eV, or 35% of r²SCAN+rVV10's value."}, {"quantity": "barrier, from the bound precursor to the saddle", "eV": {"r²SCAN+rVV10": 1.88, "HSE06-D3(BJ)": 1.95, "optB88-vdW": 1.8, "rev-vdW-DF2": 1.86, "ωB97M-V": 1.79}, "agreement": "The slab's 5 methods with dispersion span 0.16 eV, or 9% of r²SCAN+rVV10's value."}, {"quantity": "reaction energy with all the products on the surface, from the layer and the gas apart", "eV": {"r²SCAN+rVV10": 0.68, "HSE06-D3(BJ)": 0.74, "optB88-vdW": 0.41, "rev-vdW-DF2": 0.83, "ωB97M-V": 0.38}, "agreement": "The slab's 5 methods with dispersion agree on the sign, and span 0.45 eV, or 66% of r²SCAN+rVV10's value."}, {"quantity": "reaction energy with its last product in the gas, from the layer and the gas apart", "eV": {"r²SCAN+rVV10": 0.89, "HSE06-D3(BJ)": 0.91, "optB88-vdW": 0.66, "rev-vdW-DF2": 0.97, "ωB97M-V": 0.61}, "agreement": "The slab's 5 methods with dispersion agree on the sign, and span 0.36 eV, or 40% of r²SCAN+rVV10's value."}], "states": [{"state": "the reaction's top", "energy_eV": 1.15, "lengths_Å": {"Ru154–O130": 2.73, "Ru154–C165": 2.79}, "height_of_its_Ru_above_the_undisturbed_layer's_highest_heavy_atom_Å": -0.4, "bonded_neighbours_Å": {"O130": "H131 0.97, Si116 1.65", "Ru154": "C167 1.86, C169 1.89, C156 2.08, C158 2.13, C155 2.26, C157 2.32", "C165": "O166 1.13"}, "bader_charges_e": {"O130": -1.46, "Ru154": 0.89, "C165": 1.14}, "gap_eV": {"r²SCAN+rVV10": 3.02, "HSE06-D3(BJ)": 3.89}, "dipole_e_Å": -0.34}, {"state": "the products on the surface", "energy_eV": 0.68, "lengths_Å": {"Ru154–O130": 2.25, "Ru154–C165": 5.92}, "height_of_its_Ru_above_the_undisturbed_layer's_highest_heavy_atom_Å": -0.8, "bonded_neighbours_Å": {"O130": "H131 0.98, Si116 1.65, Ru154 2.25", "Ru154": "C167 1.87, C169 1.88, C156 2.07, C158 2.16, C155 2.26, C157 2.26, O130 2.25", "C165": "O166 1.13"}, "bader_charges_e": {"O130": -1.45, "Ru154": 0.92, "C165": 1.21}, "gap_eV": {"r²SCAN+rVV10": 3.69, "HSE06-D3(BJ)": 4.62}, "dipole_e_Å": -0.58}, {"state": "the surface without what leaves", "energy_eV": 0.89, "lengths_Å": {"Ru154–O130": 2.27}, "height_of_its_Ru_above_the_undisturbed_layer's_highest_heavy_atom_Å": -0.9, "bonded_neighbours_Å": {"O130": "H131 0.98, Si116 1.65, Ru154 2.27", "Ru154": "C169 1.87, C167 1.87, C156 2.07, C158 2.15, C157 2.25, C155 2.26, O130 2.27"}, "bader_charges_e": {"O130": -1.46, "Ru154": 0.92}, "gap_eV": {"r²SCAN+rVV10": 3.72, "HSE06-D3(BJ)": 4.57}, "dipole_e_Å": -0.57}], "positions_Å": {"the reaction's top": "Si116 0.75 1.19 16.27; O130 1.96 1.94 17.10; H131 2.46 2.57 16.56; Ru154 3.14 2.41 19.51; C155 4.71 0.78 19.47; C156 4.28 1.20 20.76; C157 2.99 0.81 21.19; C158 4.60 2.58 21.05; H159 5.66 1.11 19.09; H160 4.34 -0.17 19.09; H161 2.60 1.21 22.11; H162 2.60 -0.15 20.86; H163 4.22 3.01 21.97; H164 5.55 2.98 20.71; C165 0.67 1.13 19.65; O166 -0.11 1.09 20.47; C167 4.10 3.56 18.41; O168 4.85 4.29 17.91; C169 1.98 3.74 20.17; O170 1.36 4.57 20.66"}, "notes_on_the_results": {"doubts": ["The search met a form of the layer that lies 0.21 eV below the one that it was given, and its energies count from that."]}}], "not_searched": ["The clean face's reaction Ru(tmm)(CO)₃ → RuC₇H₆O₃(NH₂)*, with what it took from the face in brackets wasn't searched here."], "rates": {"celsius": [150, 250, 350], "gas_pressure_Pa": 10, "log10_collisions_with_a_site_per_second": [4.2, 4.2, 4.1], "the_whole_molecule": {"vibrations": "estimated", "entropy_of_adsorption_J_per_mol_K_at_250_C_and_1_bar": -184, "desorption": {"log10_prefactor_per_second_at_250_C": 17.6, "arrhenius_activation_energy_eV_at_250_C": {"r²SCAN+rVV10": 0.62, "rev-vdW-DF2": 0.52, "optB88-vdW": 0.84, "HSE06-D3(BJ)": 0.59, "ωB97M-V": 0.68}, "log10_rate_constant_per_second": {"r²SCAN+rVV10": [10.2, 11.6, 12.6], "rev-vdW-DF2": [11.3, 12.5, "at once"], "optB88-vdW": [7.6, 9.5, 10.8], "HSE06-D3(BJ)": [10.5, 11.9, 12.8], "ωB97M-V": [9.4, 11.0, 12.0], "spread": [3.7, 3.0, null]}}, "log10_share_of_sites_taken_if_it_did_not_react": {"r²SCAN+rVV10": [-6.0, -7.4, -8.4], "rev-vdW-DF2": [-7.1, -8.3, -9.2], "optB88-vdW": [-3.3, -5.3, -6.6], "HSE06-D3(BJ)": [-6.3, -7.7, -8.6], "ωB97M-V": [-5.2, -6.8, -7.9], "spread": [3.8, 3.0, 2.6]}}, "reactions": [{"equation": "Ru(tmm)(CO)₃ → Ru(tmm)(CO)₂* + CO", "vibrations": "estimated", "over_its_transition_state_from_the_bound_molecule": {"log10_prefactor_per_second_at_250_C": 11.8, "log10_rate_constant_per_second": {"r²SCAN+rVV10": [-14.2, -9.2, -5.8], "rev-vdW-DF2": [-15.0, -9.9, -6.4], "optB88-vdW": [-13.9, -9.0, -5.6], "HSE06-D3(BJ)": [-15.4, -10.2, -6.7], "ωB97M-V": [-11.7, -7.2, -4.1], "spread": [3.7, 3.0, 2.6]}}, "log10_rate_per_site_per_second_if_it_were_the_only_reaction": {"r²SCAN+rVV10": [-20.1, -16.7, -14.3], "rev-vdW-DF2": [-22.1, -18.3, -15.6], "optB88-vdW": [-17.2, -14.3, -12.3], "HSE06-D3(BJ)": [-21.7, -17.9, -15.3], "ωB97M-V": [-16.8, -14.0, -12.0], "spread": [5.3, 4.3, 3.6]}}, {"equation": "N–H* + Ru(tmm)(CO)₃ → N–Ru(CO)₃(tmm·H)*", "note": "By r²SCAN+rVV10 at 150 °C its product mostly falls back, so its rate rests on the assumed further step, and would be higher if that is quicker.", "vibrations": "estimated", "over_its_transition_state_from_the_bound_molecule": {"log10_prefactor_per_second_at_250_C": 11.2, "log10_rate_constant_per_second": {"r²SCAN+rVV10": [-10.7, -6.5, -3.7], "rev-vdW-DF2": [-12.4, -7.9, -4.8], "optB88-vdW": [-12.0, -7.6, -4.6], "HSE06-D3(BJ)": [-12.4, -7.9, -4.8], "ωB97M-V": [-12.6, -8.1, -5.0], "spread": [1.9, 1.6, 1.3]}}, "log10_rate_per_site_per_second_if_it_were_the_only_reaction": {"r²SCAN+rVV10": [-23.6, -22.0, -20.9], "rev-vdW-DF2": [-26.6, -24.4, -22.9], "optB88-vdW": [-22.1, -20.7, -19.8], "HSE06-D3(BJ)": [-24.6, -22.8, -21.5], "ωB97M-V": [-21.7, -20.4, -19.6], "spread": [4.9, 4.0, 3.3]}}, {"equation": "[C₄H₁₁O₃Si]* + Ru(tmm)(CO)₃ → [C₄H₁₁O₃Si]Ru(tmm)(CO)₂* + CO, where the inhibitor's group is in square brackets", "vibrations": "estimated", "over_its_transition_state_from_the_bound_molecule": {"log10_prefactor_per_second_at_250_C": 13.1, "arrhenius_activation_energy_eV_at_250_C": {"r²SCAN+rVV10": 1.85, "rev-vdW-DF2": 1.83, "optB88-vdW": 1.77, "HSE06-D3(BJ)": 1.92, "ωB97M-V": 1.76}, "log10_rate_constant_per_second": {"r²SCAN+rVV10": [-8.9, -4.7, -1.9], "rev-vdW-DF2": [-8.8, -4.6, -1.7], "optB88-vdW": [-8.0, -4.0, -1.3], "HSE06-D3(BJ)": [-9.8, -5.4, -2.5], "ωB97M-V": [-7.9, -3.9, -1.2], "spread": [1.9, 1.5, 1.3]}}, "log10_reverse_rate_constant_per_second": {"r²SCAN+rVV10": [6.9, 8.0, 8.7], "rev-vdW-DF2": [7.7, 8.6, 9.2], "optB88-vdW": [7.2, 8.2, 8.9], "HSE06-D3(BJ)": [6.4, 7.5, 8.3], "ωB97M-V": [5.2, 6.5, 7.5], "spread": [2.5, 2.1, 1.7]}, "desorption_of_its_by_product": "at once", "log10_chance_that_a_colliding_molecule_reacts_before_it_leaves": {"r²SCAN+rVV10": [-19.1, -16.4, -14.4], "rev-vdW-DF2": [-20.1, -17.1, -15.1], "optB88-vdW": [-15.6, -13.5, -12.0], "HSE06-D3(BJ)": [-20.3, -17.3, -15.2], "ωB97M-V": [-17.3, -14.8, -13.2], "spread": [4.7, 3.8, 3.2]}, "log10_rate_per_site_per_second_if_it_were_the_only_reaction": {"r²SCAN+rVV10": [-14.9, -12.2, -10.3], "rev-vdW-DF2": [-15.8, -12.9, -10.9], "optB88-vdW": [-11.4, -9.3, -7.9], "HSE06-D3(BJ)": [-16.1, -13.1, -11.1], "ωB97M-V": [-13.0, -10.7, -9.0], "spread": [4.7, 3.8, 3.2]}}]}}, "run_times": ["annealing of the layer with the learned potential PET-MAD and D3(BJ), 2 runs (153 to 169 atoms): 1,053 to 1,084 s each on 16 vCPUs (AMD EPYC, Intel Xeon).", "search for the precursor's poses on the layer with the learned potential PET-MAD and D3(BJ), 2 runs (170 to 186 atoms): 1,141 to 1,231 s each on 16 vCPUs (AMD EPYC, Intel Xeon).", "search for the precursor's reaction in the layer with the learned potential PET-MAD and D3(BJ), 6 runs (170 to 186 atoms): 2,508 to 4,184 s each on 16 vCPUs (AMD EPYC, Intel Xeon).", "r²SCAN+rVV10 relaxation of a molecule in the DFT code, with the learned potential PET-MAD choosing the steps, 2 runs (2 to 17 atoms): 14 to 42 s each on 8 vCPUs (AMD EPYC).", "r²SCAN+rVV10 single point of a molecule in the DFT code, with a search for lower electronic states, 2 runs (2 to 17 atoms): 18 to 45 s each on 8 vCPUs (AMD EPYC).", "r²SCAN+rVV10 relaxation, with the learned potential PET-MAD choosing the steps, 27 runs (153 to 186 atoms): 20 to 272 s each on 16 vCPUs (AMD EPYC, Intel Xeon).", "anneals by molecular dynamics, and relaxations with a learned potential, and not DFT, 7 runs (170 to 186 atoms): 162 to 268 s each on one shared H100.", "r²SCAN+rVV10 single point, with a search for lower electronic states, 19 runs (153 to 186 atoms): 51 to 579 s each on 16 vCPUs (AMD EPYC, Intel Xeon).", "r²SCAN+rVV10 held relaxation, with the learned potential PET-MAD choosing the steps, 2 runs (186 atoms): 99 to 204 s each on 16 vCPUs (AMD EPYC, Intel Xeon).", "r²SCAN+rVV10 search for a saddle in the DFT code, with the learned potential PET-MAD choosing the steps, 8 runs (170 to 186 atoms): 100 to 314 s each on 16 vCPUs (AMD EPYC, Intel Xeon).", "rev-vdW-DF2 single point, with a search for lower electronic states, 4 runs (153 to 170 atoms): 44 to 55 s each on 16 vCPUs (AMD EPYC, Intel Xeon).", "optB88-vdW single point, with a search for lower electronic states, 4 runs (153 to 170 atoms): 45 to 184 s each on 16 vCPUs (AMD EPYC, Intel Xeon).", "HSE06-D3(BJ) single point, with a search for lower electronic states, 4 runs (153 to 170 atoms): 228 to 437 s each on 16 vCPUs (AMD EPYC, Intel Xeon).", "ωB97M-V single point, with a search for lower electronic states, 4 runs (153 to 170 atoms): 579 to 1,639 s each on 16 vCPUs (AMD EPYC, Intel Xeon).", "rev-vdW-DF2 single point of a molecule in the DFT code, with a search for lower electronic states, 2 runs (2 to 17 atoms): 12 to 36 s each on 8 vCPUs (AMD EPYC).", "optB88-vdW single point of a molecule in the DFT code, with a search for lower electronic states, 2 runs (2 to 17 atoms): 10 to 38 s each on 8 vCPUs (AMD EPYC).", "HSE06-D3(BJ) single point of a molecule in the DFT code, with a search for lower electronic states (17 atoms): 16 s on one H200.", "ωB97M-V single point of a molecule in the DFT code, with a search for lower electronic states (17 atoms): 24 s on one H200.", "HSE06-D3(BJ) single point of a molecule in the DFT code, with a search for lower electronic states (2 atoms): 11 s on 8 vCPUs (AMD EPYC).", "ωB97M-V single point of a molecule in the DFT code, with a search for lower electronic states (2 atoms): 28 s on 8 vCPUs (AMD EPYC).", "rev-vdW-DF2 single points on 6 structures in the DFT code, with a search for lower electronic states (186 atoms): 275 s on 16 vCPUs (AMD EPYC).", "optB88-vdW single points on 6 structures in the DFT code, with a search for lower electronic states (186 atoms): 638 s on 16 vCPUs (Intel Xeon).", "HSE06-D3(BJ) single points on 6 structures in the DFT code, with a search for lower electronic states (186 atoms): 1,409 s on 16 vCPUs (Intel Xeon).", "ωB97M-V single points on 6 structures in the DFT code, with a search for lower electronic states (186 atoms): 14,101 s on 16 vCPUs (Intel Xeon).", "rev-vdW-DF2 single points on 9 structures in the DFT code, with a search for lower electronic states (170 atoms): 483 s on 16 vCPUs (AMD EPYC).", "optB88-vdW single points on 9 structures in the DFT code, with a search for lower electronic states (170 atoms): 1,268 s on 16 vCPUs (Intel Xeon).", "HSE06-D3(BJ) single points on 9 structures in the DFT code, with a search for lower electronic states (170 atoms): 1,537 s on 16 vCPUs (AMD EPYC).", "ωB97M-V single points on 9 structures in the DFT code, with a search for lower electronic states (170 atoms): 19,313 s on 16 vCPUs (Intel Xeon)."]}